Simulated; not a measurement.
{"property": "adsorption energy", "adsorbate": "MeNH2", "adsorbate_name": "methylamine", "adsorbate_formula": "CH5N", "surface": "bare C54-TiSi₂(001)", "series": ["Adsorption of ammonia and the methylamines on bare C54-TiSi₂(001), changing the number of methyl groups", "Adsorption of ammonia and the primary amines, RNH2, on bare C54-TiSi₂(001), changing the group R", "Adsorption of MeNH2 on bare silicides and aluminides, changing the compound"], "definition": "The energy of the slab with one adsorbate, less those of the relaxed clean slab and the free adsorbate, so that a negative one means binding. It has no zero-point, thermal or spin–orbit term.", "method": "Plane-wave PAW DFT, with a dipole correction and Gaussian smearing of 0.2 eV, extrapolated to none. r²SCAN+rVV10 relaxed the slabs at a cutoff of 570 eV with a shifted 2×2 mesh, and their energies are single points with a Γ-centred 3×3 mesh. rev-vdW-DF2, vdW-DF2, optB88-vdW and RPBE each relaxed the lowest structure and its references again, with no search of its own (so a looser form may be lower in it) and with the slab scaled to its own lattice, at 510 eV (570 for vdW-DF2 and optB88-vdW). The free adsorbate is in a box, at Γ with 0.01 eV of smearing. The DFT code's cutoffs are the middle of a smooth edge, and its single points have its search for lower electronic states. The slab's runs have no spin.", "slab": "The slab was cut from the bulk crystal, with 4 atomic layers. The lowest 2 are held at the bulk's places. Its cell has 32 Ti and 64 Si, and one adsorbate on one side, which is 0.64 per nm².", "search": "The learned potential PET-MAD with D3 and another learned potential proposed poses from 240 starts and 48 further moves. DFT took a few steps in 10 trials, and went on to relax 4. The search was for the whole molecule, and didn't look for its reactions, whose products may lie much lower. Starts were put in contact, so a barrier may lie between the gas and a structure here.", "known_errors": "This sort of face wasn't checked against measurements. On others r²SCAN+rVV10 mostly bound small adsorbates too strongly, with mean errors of 23% for atoms, radicals and CO on bare metals, 31% for other molecules there and 41% on bare conducting compounds. Against the RPA on its own structures, on Cu, Ru, Mo and TiN, r²SCAN+rVV10 bound molecules more strongly by 0.42 eV on average (44%, in 38 cases), and atoms and radicals by 0.45 eV (12%, in 17). rev-vdW-DF2 did so by 21% and 13%. In 70 random cases, two searches that were at least as thorough as this one differed by over 0.05 eV in five (by up to 1.2 eV, or about 50%), and in a sixth only one of them found a minimum with the molecule whole. So a lower structure is missed in a few per cent or more. In 25 cases, 1.3 to 2 times the area moved the energy by 0.02 eV on average (1%), and 0.19 at most. On ten metallic faces two more held layers moved CO's and O's energies by 0.06 eV on average (2%), and by 0.13 at most.", "notes": ["This four-layer slab takes a slight (2×1) distortion, which is calculated and not a measured one.", "The energies here count from a higher, metastable form."], "adsorption_energy_eV": {"r²SCAN+rVV10": -1.51, "rev-vdW-DF2": -1.42, "vdW-DF2": null, "optB88-vdW": null, "RPBE": -0.85}, "why_null": {"vdW-DF2": "The slab doesn't keep its form in that functional, where atoms of the clean one moved by up to 1.4 Å.", "optB88-vdW": "The slab doesn't keep its form in that functional, where atoms of the clean one moved by up to 1.1 Å."}, "agreement": "The 3 functionals agree on the sign. They span 0.66 eV, or 44% of r²SCAN+rVV10's value.", "log10_of_the_desorption_rate_per_s": {"about": "Only an estimate, which takes the binding energy for the barrier. Its prefactor of 1e15 per second is assumed, and could be off by two or three powers of ten. Each 0.1 eV of error in the energy is about another, and r²SCAN+rVV10 mostly binds too strongly, so the true rate is probably higher, and may lie outside the range. A reaction may come first.", "150 °C": {"r²SCAN+rVV10": -3, "range_over_the_functionals": [-3, 5]}, "300 °C": {"r²SCAN+rVV10": 2, "range_over_the_functionals": [2, 8]}}, "in_r²SCAN+rVV10": {"geometry": {"about": "A bond here is a distance within 0.4 Å of the sum of two covalent radii, or 0.3 Å with H.", "binding": "Its N is bonded to 1 Ti of the surface.", "bonds_to_the_surface": {"adsorbate N (which had bonds to 1 C and 2 H) to surface Ti": {"ang": [2.24], "bond_index_ICOBI": [0.36]}}, "height_of_its_lowest_N_over_the_outermost_Si_and_Ti_ang": 2.33, "its_most_changed_bonds_free_and_adsorbed_ang": {"C–N": [[1.462, 1.477]], "N–H": [[1.012, 1.018], [1.012, 1.017]], "C–H": [[1.098, 1.093], [1.09, 1.089], [1.09, 1.09]]}, "angles_free_and_adsorbed_deg": {"at its bonded N": [[106.2, 110.2, 110.2], [105.7, 109.8, 110.0]]}, "largest_move_in_the_slab_but_for_H_ang": {"Ti": 0.12}, "shortest_distance_to_its_periodic_images_ang": 9.62}, "parts_of_the_energy_eV": {"straining_the_slab": 0.06, "straining_the_adsorbate": 0.02, "joining_the_two_in_those_shapes": -1.59}, "rVV10's_term_within_the_whole_eV": -0.21, "bader_charges_e": {"net_on_the_adsorbate's_atoms": 0.02, "at_its_closest_bonds_before_and_after": {"adsorbate N (which had bonds to 1 C and 2 H)": [-1.03, -1.14], "surface Ti": [1.23, 1.35]}}, "dipole_of_the_free_adsorbate_debye": 1.31, "work_function_clean_and_covered_eV": [3.84, 3.32], "d_band_centre_of_the_clean_site_from_the_fermi_level_eV": {"Ti": 0.97}, "other_relaxed_structures": [{"binding": "Its N is bonded to 1 Ti of the surface.", "closest_bonds": ["adsorbate N (which had bonds to 1 C and 2 H) to surface Ti, 2.25 Å"], "energy_from_the_same_zero_eV": -1.48}], "structure": {"about": "In Å, from the slab's nearest atom, with z along the outward normal.", "cell_ang": [[12.547, 0.0, 0.0], [-1.763, 12.492, 0.0], [0.0, 0.0, 23.0]], "adsorbate": ["C -1.08 -0.57 3.06", "N -0.03 0.07 2.24", "H -0.91 -0.41 4.13", "H -2.05 -0.15 2.78", "H -1.09 -1.63 2.85", "H 0.88 -0.29 2.50", "H 0.00 1.07 2.44"], "nearest_atoms_of_the_slab": ["Ti 0.00 0.00 0.00", "Si -0.88 2.72 -0.03", "Si -2.72 0.70 -0.14", "Si -1.70 -2.37 -0.14", "Si 2.80 -0.44 -0.07", "Si 1.92 1.95 -0.06", "Si 0.83 -2.47 -0.12", "Ti -4.35 -1.65 -0.13", "Ti -0.77 -4.78 -0.12", "Si -5.23 0.78 -0.11"]}}, "as_the_other_functionals_relaxed_it": {"rev-vdW-DF2": {"lattice_longer_by_percent": 0.6, "bond_from_its_N_to_Ti_ang": 2.25}, "RPBE": {"lattice_longer_by_percent": 1.3, "bond_from_its_N_to_Ti_ang": 2.31}}, "orbital_levels_from_the_vacuum_eV": {"about": "An empty level within 1.2 eV of the vacuum is left out.", "r²SCAN+rVV10": {"free_adsorbate": {"highest_filled": -5.67}}}, "runs_below": "They are those on the slab with its adsorbate, and any that ran out of memory. The references' had like inputs, and are left out with their warnings. The first steps were stopped after six on purpose, which the DFT code can call a failure.", "run_times": ["relaxations with a learned potential, and not DFT (103 atoms): 22 s on one shared H100.", "search for poses with the learned potential PET-MAD-S 1.6.0 and D3 (103 atoms): 1,174 s on 16 vCPUs (AMD EPYC).", "r²SCAN+rVV10 first steps from several poses in the DFT code, 3 runs (103 atoms): 362 to 753 s each on 8 vCPUs (AMD EPYC).", "r²SCAN+rVV10 relaxation, 4 runs (103 atoms): 127 to 276 s each on 8 vCPUs (Intel Xeon).", "run in the DFT code that needed more memory, 2 runs: 457 to 672 s each on 8 vCPUs (AMD EPYC, Intel Xeon).", "r²SCAN+rVV10 single point (103 atoms): 1,718 s on 16 vCPUs (Intel Xeon).", "r²SCAN+rVV10 single point, 3 runs (103 atoms): 607 to 1,188 s each on 8 vCPUs (Intel Xeon).", "rev-vdW-DF2 relaxation (103 atoms): 370 s on 8 vCPUs (Intel Xeon).", "rev-vdW-DF2 single point (103 atoms): 64 s on 8 vCPUs (AMD EPYC).", "vdW-DF2 relaxation (103 atoms): 508 s on 8 vCPUs (Intel Xeon).", "vdW-DF2 single point (103 atoms): 81 s on 8 vCPUs (AMD EPYC).", "optB88-vdW relaxation (103 atoms): 1,734 s on 8 vCPUs (Intel Xeon).", "optB88-vdW single point (103 atoms): 138 s on 8 vCPUs (AMD EPYC).", "RPBE relaxation (103 atoms): 217 s on 8 vCPUs (Intel Xeon).", "RPBE single point (103 atoms): 86 s on 8 vCPUs (AMD EPYC)."]}